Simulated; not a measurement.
{"formula": "Rb4GeSiS6", "space_group": "Cm", "property": "effective masses", "method": {"name": "r²SCAN+rVV10 without spin–orbit coupling or phonons, as the bare bands' conductivity masses, averaged over each edge's carriers at 300 K", "program": "The DFT code and BoltzTraP2 26.3.1", "known_error": "We have no test on bands as narrow as its holes', whose masses depend strongly on the functional, and whose real carriers often hop as small polarons, while in our tests the electrons' masses of 12 semiconductors were 8% off HSE06's."}, "notes": ["A carrier's mass is the harmonic mean over directions.", "The distance to the next band is the least at one k-point, among the states within 0.1 eV of the edge.", "A density-of-states mass gives the effective density of states at 300 K, and can lie under the conductivity mass where a band isn't parabolic.", "Coordinates of k are in the reciprocal axes of the conventional cell.", "The remaining notes are on the crystal's structure and ground state.", "The gap in r²SCAN+rVV10 is typically 20 to 30% too narrow, by our tests."], "values": {"electron_mass_mₑ": 1.3, "electron_masses_by_direction_mₑ": {"at 21° from [101]": 0.92, "along b": 0.95, "along [10−1]": 4.6}, "electron_density_of_states_mass_mₑ": 1.5, "effective_density_of_conduction_states_at_300_K_per_cm3": 4.6e+19, "conduction_bottom_at": "zone-boundary point k = (1, 0, −0.5)", "distance_to_the_next_conduction_band_eV": 0.87, "hole_mass_mₑ": 5.0, "hole_masses_by_direction_mₑ": {"along b": 3.9, "at 20° from the normal to the ab plane": 5.4, "at 2° from [10−1]": 6.1}, "hole_density_of_states_mass_mₑ": 4.2, "effective_density_of_valence_states_at_300_K_per_cm3": 2.2e+20, "valence_top_at": "Γ", "distance_to_the_next_valence_band_eV": 0.0}, "structure": {"cell": {"a": 13.233, "b": 6.842, "c": 9.531, "beta": 124.89}, "sites": [["Rb", "2a", 0, 0, 0], ["Rb", "2a", 0.163, 0, 0.724], ["Rb", "2a", 0.3842, 0, 0.5462], ["Rb", "2a", 0.7752, 0, 0.1757], ["Ge", "2a", 0.6974, 0, 0.5452], ["Si", "2a", 0.4621, 0, 0.18], ["S", "2a", 0.2893, 0, 0.1367], ["S", "2a", 0.4677, 0, 0.9668], ["S", "2a", 0.6912, 0, 0.766], ["S", "2a", 0.8755, 0, 0.5858], ["S", "4b", 0.0746, 0.2593, 0.3556]], "relaxed_in": "r²SCAN+rVV10", "starting_structure": "a calculated one from the Open Quantum Materials Database"}, "ground_state": {"method": "r²SCAN+rVV10", "program": "dft", "energy_above_hull_meV_per_atom": 1, "magnetic_order": "none"}, "notes_on_the_results": {"notes": ["The remaining notes are on the crystal's structure and ground state.", "The crystal's relaxation began in space group P1 with 12 atoms in the primitive cell, and ended within 0.03 Å of the higher symmetry of space group Cm."]}, "run_times": {"this_property": ["r²SCAN+rVV10 single point with band energies, 5 runs (12 atoms, 36 k-points): from 10 s (bands at 229 k-points) to 21 s (bands at 320 k-points) on 16 vCPUs (AMD EPYC), summing to 74 s.", "BoltzTraP2, band interpolation and Boltzmann transport (12 atoms, 5 bands, 586 irreducible k-points): 8 s on 4 vCPUs (Intel Xeon).", "Together these used 20 vCPU-minutes."]}}